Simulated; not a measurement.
{"formula": "RbCoCl3", "space_group": "P6_3/mmc", "property": "a calculation that gave no result", "of": {"calculation": "magnetocrystalline anisotropy", "settings": {"functional": "r2SCAN", "self-consistent": false}}, "method": {"name": "magnetocrystalline anisotropy, for the crystal as relaxed in r²SCAN+U+rVV10 (U = 2.3 eV on Co)", "program": "dft"}, "notes": ["The remaining notes are on the crystal's structure and ground state.", "In our tests on five chlorides and bromides, the gap in r²SCAN with a U was up to 1.5 eV too narrow.", "r²SCAN+U+rVV10 can choose the wrong magnetic order, or give one to a crystal that really has none."], "structure": {"cell": {"a": 6.951, "c": 5.897}, "sites": [["Rb", "2c", "1/3", "2/3", 0.25], ["Co", "2a", 0, 0, 0], ["Cl", "6h", 0.8378, 0.6756, 0.25]], "relaxed_in": "r²SCAN+U+rVV10 (U = 2.3 eV on Co)", "starting_structure": "a calculated one from the Materials Project"}, "ground_state": {"method": "r²SCAN+U+rVV10", "program": "dft", "energy_above_hull_meV_per_atom": 0, "magnetic_order": "antiferromagnetic"}, "notes_on_the_results": {"notes": ["The anisotropy is not settled, since the spins' response to spin–orbit coupling comes out unstable. An unstable response may be the method's fault, or the calculated collinear order may be no minimum."]}, "run_times": {"this_calculation": ["r²SCAN single point with force-theorem magnetic anisotropy, stopped by an error, 3 runs (20 atoms, 24 k-points, spin-polarised): 66 s to 2.8 min each on 16 vCPUs (AMD EPYC), summing to 6.1 min."]}}